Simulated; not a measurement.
{"formula": "TiP", "space_group": "P6_3/mmc", "property": "pair of antisites", "of": {"defect": "P and Ti on each other's sites", "charge": 0}, "method": {"name": "r²SCAN supercell, relaxed in a fixed cell", "program": "dft", "known_error": "It wasn't checked against measurement; in our tests larger cells changed it by up to 0.52 eV, and may change it by more where the two atoms aren't neighbours or leave their sites."}, "notes": ["Two nearby atoms of unlike elements, from among P and Ti, were exchanged in a supercell of 56 atoms that repeats every 9.3 Å, and all atoms were relaxed in the fixed cell.", "An element's sites are numbered in the order in which the structure lists them."], "caution": "The crystal's structure or ground state is in some doubt; see the notes after the results.", "values": {"energy_to_exchange_two_nearby_atoms_eV": 6.6}, "structure": {"cell": {"a": 3.498, "c": 11.677}, "sites": [["Ti", "4f", "1/3", "2/3", 0.6165], ["P", "2a", 0, 0, 0], ["P", "2c", "1/3", "2/3", 0.25]], "relaxed_in": "r²SCAN", "starting_structure": "a calculated one from the Materials Project"}, "ground_state": {"method": "r²SCAN", "program": "dft", "energy_above_hull_meV_per_atom": 0, "magnetic_order": "none"}, "notes_on_the_results": {"notes": ["The cheapest pair that stays exchanged is P1–Ti (2.44 Å), whose exchange takes 6.60 eV.", "The mean distance to the atoms that were nearest to each site goes from 2.44 to 2.86 Å with Ti on P1's site (5 Ti and 1 P, which end at 2.35 to 3.41 Å) and from 2.49 to 2.49 Å with P on Ti's site (1 Ti and 5 P, which end at 2.20 to 2.97 Å). Those atoms are each site's nearest before the swap, and needn't be so afterwards. The distances that shorten by 0.4 Å or more, to under 3.6 Å, are 1 P–Ti from 3.12 to 2.43 Å, 2 P–Ti from 3.50 to 2.51 Å, 1 Ti–Ti from 4.26 to 3.22 Å and 1 P–Ti from 3.55 to 2.90 Å. In all, 1 P and 1 Ti move by 0.9 to 1.1 Å.", "The exchanged atoms' moments: Ti +0.8 μB, against +0.0 on its own site. Each is counted in a sphere whose size follows the atom's shortest bond, so part of a change can come from that. It has a moment of 1.89 μB.", "A learned potential (PET-OMat) gave DFT its first guesses. It also pushed the atoms around this pair to look for other minima, and the lowest that it reached in that way led DFT to the same energy as another starting structure. Also relaxed: P2–Ti (4.33 Å) from a pushed guess, 1.06 eV higher; P2–Ti (4.33 Å) from its first guess, 1.15 eV higher; P2–Ti (4.28 Å), 2.03 eV higher. Part of that comparison is only on the relaxation's coarser k-points. P2–Ti (2.55 Å) doesn't count, since on relaxing one of the two atoms goes back to its own site. But the exchange of P2–Ti (2.55 Å) then leaves another defect, with an atom of Ti 2.3 Å from the nearest Ti site. That takes only about 5.7 eV, on the relaxation's k-points and with no further check, so the crystal may disorder more easily than its swap suggests. The relaxation kept any symmetry that the pair has, which may be all that stops its atoms from going back.", "The remaining notes are on the crystal's structure and ground state.", "Learned potentials relaxed some other structures of this formula and put them higher, and DFT didn't calculate them, so one may still be lower."]}, "run_times": {"this_property": ["The learned potential PET-OMat, relaxations of a supercell with an antisite pair, 2 runs (56 atoms, 2 defect positions): 30 to 58 s each on 16 vCPUs (AMD EPYC).", "r²SCAN relaxation in a fixed cell, 11 runs (56 atoms, 3×3×3 k-mesh): from 42 s (6 steps) to 3.4 min (19 steps) on 16 vCPUs (AMD EPYC), summing to 18 min.", "r²SCAN single point, 14 runs (56 atoms): from 50 s (3×3×3 k-mesh, spin-polarised) to 9.6 min (245 k-points, spin-polarised) on 16 vCPUs (AMD EPYC), summing to 37 min.", "r²SCAN single point, 2 runs (8 atoms): 5 s (189 k-points) and 16 s (1,715 k-points) on 4 vCPUs (AMD EPYC).", "Together these used 15 vCPU-hours.", "Its runs, timed or not, include those on the perfect crystal."]}}